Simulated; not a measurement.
{"formula": "CoF3", "space_group": "I4/mcm", "property": "electric field gradients and quadrupole couplings", "method": {"name": "r²SCAN+U (U = 2.3 eV on Co)", "program": "dft", "known_error": "In our tests on 74 crystals, none a known magnet or with a U, 83 quadrupole couplings lay typically 10% from the measured ones, but small ones can be far off, and in four salts with nearly degenerate d orbitals Fe's Mössbauer splittings were mostly 1.6 to 3 times too large."}, "notes": ["The gradients are for atoms at rest. Vzz is the tensor's principal value of largest size. A coupling is the size of eQVzz/h, for the isotope's tabulated quadrupole moment Q (Stone, IAEA, INDC(NDS)-0833, 2021). A site's number counts its element's sites in the structure's order.", "The gradients are those of the magnetic state, whose order, uneven filling of the orbitals or slight distortion can give a site a gradient or an asymmetry that the structure's symmetry forbids. Where it makes a site's atoms differ, the largest is given. An NQR line leaves out the hyperfine field of that order, which would split it.", "The remaining notes are on the crystal's structure and ground state.", "In our tests on five chlorides and bromides, the gap in r²SCAN with a U was up to 1.5 eV too narrow. We have tested no fluoride, whose gap may be several eV too narrow.", "r²SCAN+U can choose the wrong magnetic order, or give one to a crystal that really has none."], "caution": "The crystal's structure or ground state is in some doubt; see the notes after the results.", "values": {"sites": {"Co": {"Vzz_1e21_V_per_m2": 19.4, "asymmetry": 0.29, "Vzz_axis": "at right angles to c (towards a neighbouring F)", "isotope": "59Co", "quadrupole_coupling_size_MHz": 197, "highest_NQR_line_MHz": 41.8}, "F1": {"Vzz_1e21_V_per_m2": 15.6, "asymmetry": 0.0}, "F2": {"Vzz_1e21_V_per_m2": 15.7, "asymmetry": 0.29}, "F3": {"Vzz_1e21_V_per_m2": 15.1, "asymmetry": 0.16}}}, "structure": {"cell": {"a": 5.371, "c": 15.316}, "sites": [["Co", "8g", 0, 0.5, 0.125], ["F", "4b", 0, 0.5, 0.25], ["F", "4d", 0, 0.5, 0], ["F", "16l", 0.2424, 0.7424, 0.125]], "relaxed_in": "r²SCAN+U (U = 2.3 eV on Co)", "starting_structure": "a calculated one from the Materials Project"}, "ground_state": {"method": "r²SCAN+U", "program": "dft", "energy_above_hull_meV_per_atom": 18, "magnetic_order": "antiferromagnetic"}, "notes_on_the_results": {"notes": ["By Löwdin's projections, Co's d orbitals hold 6.67 electrons, and dxy + dx²−y² − (dxz + dyz)/2 − dz² is +0.76, with z along the axis of Vzz. These counts move charge from anions to cations, so they compare only between sites with like neighbours, and to about 0.03 electron. A positive imbalance makes Vzz more positive, but uneven p orbitals, which aren't counted, often outweigh it.", "The remaining notes are on the crystal's structure and ground state.", "The crystal lies 18 meV per atom above another structure of this formula, in space group C2/c.", "The electrons with a U may settle in several states, and this is the lowest that a search found in this cell."]}, "run_times": {"this_property": ["r²SCAN+U single point with electric field gradients (32 atoms, 100 k-points, spin-polarised): 28 s on 16 vCPUs (AMD EPYC).", "r²SCAN+U single point (32 atoms, 100 k-points, spin-polarised): 32 s on 16 vCPUs (AMD EPYC).", "Together these used 16 vCPU-minutes."]}}